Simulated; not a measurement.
{"formula": "InCl3", "space_group": "C2/m", "property": "Seebeck coefficient against doping and temperature", "of": {"carriers": "electrons"}, "method": {"name": "Boltzmann equation at a constant relaxation time, on HSE06's bands with spin–orbit coupling, as our own script fitted them to its levels and r²SCAN's", "program": "The DFT code and BoltzTraP2 26.3.1", "known_error": "In our only tests with gaps over 1 eV in r²SCAN, on three oxides and TiCoSb, whose gaps reach 2.2 eV, it fell short of all 14 measured coefficients, typically by a third."}, "notes": ["BoltzTraP2 interpolated the bands from 247 k-points that symmetry leaves distinct, and misses further points near the edges by about 3 meV.", "Each mass is that of one parabolic band with as many electrons and the same conductivity or Seebeck coefficient.", "The values without an axis are for grains of all orientations side by side. In so low a symmetry the axes are the conductivity's principal ones, which are found anew at each doping and temperature.", "While one sign of carrier conducts, the coefficient depends on how the relaxation time changes with energy, and not on its length. The second set of values has scattering in proportion to the density of states, which in doped crystals missed measurements by more, nearly always falling short, and sometimes had the wrong sign.", "Doping only moves the Fermi level in the static crystal's bands, which is crude at 10²¹ per cm³. Phonon drag and polarons are left out, and whether the crystal can be so doped or so heated isn't calculated.", "The remaining notes are on the crystal's structure and ground state.", "The gap of a halide in r²SCAN+rVV10 is typically 25 to 35% too narrow, by our tests."], "caution": "Some of these results are doubtful; see the notes after them.", "values": {"net_doping_per_cm3": [1e+18, 1e+19, 1e+20, 1e+21], "seebeck_coefficient_microvolt_per_K": {"300 K": [-407, -216, -71, -40], "600 K": [-500, -305, -133, -66], "900 K": [-568, -371, -192, -89]}, "seebeck_coefficient_with_scattering_by_density_of_states_microvolt_per_K": {"300 K": [-355, -169, -38, 56], "600 K": [-443, -248, -78, 52], "900 K": [-496, -300, -116, 30]}, "seebeck_coefficient_by_axis_microvolt_per_K": {"best conducting": {"300 K": [-408, -217, -72, -51], "600 K": [-503, -308, -137, -87], "900 K": [-576, -380, -203, -112]}, "second": {"300 K": [-407, -216, -71, -43], "600 K": [-500, -305, -134, -63], "900 K": [-567, -371, -192, -82]}, "third": {"300 K": [-406, -215, -69, -19], "600 K": [-497, -302, -128, -35], "900 K": [-557, -360, -178, -57]}}, "conductivity_over_relaxation_time_1e18_per_ohm_m_s": {"300 K": [0.053, 0.52, 4.7, 27], "600 K": [0.048, 0.48, 4.4, 24], "900 K": [0.042, 0.41, 3.8, 21]}, "conductivity_over_relaxation_time_by_axis_1e18_per_ohm_m_s": {"best conducting": {"300 K": [0.056, 0.55, 5.1, 33], "600 K": [0.052, 0.51, 4.8, 31], "900 K": [0.046, 0.45, 4.2, 27]}, "second": {"300 K": [0.052, 0.51, 4.6, 28], "600 K": [0.047, 0.47, 4.3, 25], "900 K": [0.041, 0.4, 3.7, 21]}, "third": {"300 K": [0.051, 0.5, 4.4, 21], "600 K": [0.046, 0.46, 4.1, 18], "900 K": [0.038, 0.38, 3.4, 16]}}, "fermi_level_above_the_conduction_band_bottom_eV": {"300 K": [-0.06, 0.01, 0.14, 0.44], "600 K": [-0.17, -0.05, 0.12, 0.41], "900 K": [-0.32, -0.13, 0.07, 0.36]}, "conductivity_mass_in_electron_masses": {"300 K": [0.53, 0.54, 0.6, 1.0], "600 K": [0.58, 0.59, 0.64, 1.2], "900 K": [0.68, 0.68, 0.75, 1.3]}, "seebeck_mass_in_electron_masses": {"300 K": [0.51, 0.51, 0.52, 1.3], "600 K": [0.53, 0.53, 0.56, 1.1], "900 K": [0.59, 0.6, 0.64, 1.0]}, "highest_power_factor_over_relaxation_time_1e10_W_per_m_K2_s": {"300 K": 4.4, "600 K": 11, "900 K": 17}, "doping_at_that_power_factor_per_cm3": {"300 K": 1e+21, "600 K": 1e+21, "900 K": 7e+20}, "seebeck_coefficient_at_that_power_factor_microvolt_per_K": {"300 K": -40, "600 K": -66, "900 K": -100}, "with_a_coefficient_of_at_least_100_microvolt_per_K": {"highest_power_factor_over_relaxation_time_1e10_W_per_m_K2_s": {"300 K": 2.8, "600 K": 7.8}, "doping_at_that_power_factor_per_cm3": {"300 K": 3e+19, "600 K": 1e+20}, "seebeck_coefficient_at_that_power_factor_microvolt_per_K": {"300 K": -138, "600 K": -125}}, "gap_of_these_bands_eV": 4.92}, "structure": {"cell": {"a": 6.413, "b": 11.092, "c": 6.277, "beta": 109.52}, "sites": [["In", "4g", 0, 0.1664, 0], ["Cl", "4i", 0.2269, 0, 0.2457], ["Cl", "8j", 0.2458, 0.1751, 0.758]], "relaxed_in": "r²SCAN+rVV10", "starting_structure": "a calculated one from the Materials Cloud three-dimensional crystals database, as copied in the data set Massive Atomic Diversity"}, "ground_state": {"method": "r²SCAN+rVV10", "program": "dft", "energy_above_hull_meV_per_atom": 0, "magnetic_order": "none"}, "notes_on_the_results": {"notes": ["The bands are r²SCAN's, corrected by a fit to HSE06's own levels at 55 k-points. Near the edges the fit misses a point that is left out of it by about 5 meV, on average.", "The bands have a gap of 4.92 eV, against a gap of 4.12 eV in r²SCAN with spin–orbit coupling.", "Within 0.3 eV of their bottom, the conduction bands have minima at Γ (one valley). Near the valence band's top the fit misses one of HSE06's own levels by 26 meV.", "The highest power factor is sought among the dopings of 10¹⁷ to 10²¹ per cm³ that give the coefficient the carriers' own sign, and leave the Fermi level within 0.5 eV of the gap. At 300 and 600 K it is still rising at one of those limits. At 300 and 600 K its coefficient is under 100 μV/K in size, so the carriers' own conduction of heat would leave a poor thermoelectric."]}, "run_times": {"this_property": ["r²SCAN single point, 2 runs (8 atoms): 7 s (40 k-points) and 13 s (192 k-points) on 4 vCPUs (AMD EPYC).", "r²SCAN single point with band energies, 2 runs (8 atoms, 40 k-points): 9 s (bands at 20 k-points) and 17 s (bands at 118 k-points) on 4 vCPUs (AMD EPYC).", "r²SCAN+SOC single point with band energies, 6 runs (8 atoms, 40 k-points): from 6 s (bands at 10 k-points) to 21 s (bands at 134 k-points) on 16 vCPUs (AMD EPYC), summing to 71 s.", "Gaussian-process model of a hybrid's correction to the bands, 3 runs: 2 to 3 s each on 4 vCPUs (AMD EPYC), summing to 7 s.", "HSE06+SOC single point with band energies, 2 runs (8 atoms, 3×3×3 k-mesh, light settings): 61 s (bands at 20 k-points) and 66 s (bands at 25 k-points) on 16 vCPUs (AMD EPYC).", "BoltzTraP2, band interpolation and Boltzmann transport (8 atoms, 12 bands, 247 irreducible k-points): 7 s on 4 vCPUs (AMD EPYC).", "BoltzTraP2, band interpolation and search for valleys (8 atoms, 12 bands, 247 irreducible k-points): 3 s on 4 vCPUs (AMD EPYC).", "Together these used 57 vCPU-minutes."]}}